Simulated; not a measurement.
{"fragment": "Al(C2H5)(EtCp)", "formula": "AlC9H14", "abbreviations": {"EtCp": "ethylcyclopentadienyl, C7H9"}, "face": "CoAl(110)", "about": "Part of a network of reactions for the thermal atomic layer deposition of CoAl on itself. The slab was cut from the crystal at rev-vdW-DF2's lattice (a = 2.839 Å), and is 6.2 Å thick, with its lowest 50% of atoms held and Al and Co outermost. It's the face that NiAl and RhAl have lowest in rev-vdW-DF2, and its surface energy is 5% above that of CoAl's own lowest, (210), at the middle of the film's range of chemical potentials. In rev-vdW-DF2's tests of this slab with Cl, CO and an adatom, a finer k-mesh than the energies' moved an energy of adsorption by up to 0.02 eV (0.8%), a wider cell (where the site was the same) by 0.006 eV (0.3%), and more held layers by 0.04 eV (1.9%), where the percentages are of those energies' mean size. The clean slab has no moment in rev-vdW-DF2, but r²SCAN+rVV10 has a magnetic state that is 41 meV an atom lower, which isn't used.", "method": "Plane-wave PAW DFT. rev-vdW-DF2 made the structures and vibrations, from starts that learned potentials proposed, and r²SCAN+rVV10, optB88-vdW and RPBE are single points on those structures. optB88-vdW is close kin to rev-vdW-DF2, so their agreement shows little, and RPBE has no dispersion, so it binds large fragments too weakly. A star marks what is adsorbed. Each fragment is alone in its cell on a clean face, where a film that grows is crowded and rough. Energies are electronic, with no zero-point energy unless they say so. The slab is Al56Co56, with its lowest 56 atoms held, in a cell of 1.60 nm² by 25 Å, with a dipole correction. Its k-mesh is 2×2 shifted for structures and 2×2 shifted for energies, which are extrapolated from a Gaussian smearing of 0.2 eV. Each energy had a search for lower electronic states. rev-vdW-DF2's also tested for a magnet, and the other methods have spin only where it found one. Free molecules and solids were relaxed in rev-vdW-DF2 too, in cells and meshes of their own, and each method has one cutoff for them and the slab. Atoms count as bonded within 1.22 times the sum of their covalent radii plus 0.1 Å, and hollows of different stacking aren't told apart. Wavenumbers are with the slab held still, so by the reduced mass the stretch of a bond to one of its atoms is too low, by up to about half where that atom is much the lighter.", "search": "The learned potential PET-MAD relaxed 112 starts, which were made by docking it at random sites. It then tried 96 changes to the lowest. Another learned potential relaxed 144 more starts. DFT relaxed 2 of the proposed structures.", "known_errors": ["Against 9 binding energies of H, O and small molecules on Ru, Rh and Ir, derived from measurements, the mean absolute error was 0.33 eV (29% of the mean size) in rev-vdW-DF2, 0.49 (43%) in r²SCAN+rVV10, 0.33 (29%) in optB88-vdW and 0.29 (25%) in RPBE. In rev-vdW-DF2, all of them were too strong. RPBE's error is mostly that of NH₃ and two alkanes, which it binds too weakly or not at all. In rev-vdW-DF2, 7 differences between them of over 0.2 eV (0.61 on average) were 25% off, and 100% had the right sign. So rev-vdW-DF2 missed our pass mark (0.2 eV and 25%, with differences under 50% off and 85% right in sign). Trends between faces are barely tested. No measured case had a halogen, a precursor or a large ligand, or was on Mo or a compound.", "In all 26 whole reactions that were checked against tabulated enthalpies (of metal halides, carbonyls and RuO₄), all four methods put the way from the gaseous precursor to the film too far uphill, by a mean 1.6 to 1.9 eV a molecule (47% to 57% of the mean size). Their spread doesn't show this error, and how it's shared among the steps is unknown.", "A random 75 early fragments were searched again, about three times as hard and from another seed. In rev-vdW-DF2 that found a state over 0.1 eV lower (3% of a mean formation energy) in 6 of them, by at most 0.8 eV. The larger ones among them had had about 50 to 65 starts on PET-MAD, where later ones have 112."], "first_starts_that_became_something_else_on_PET-MAD": {"AlH(cyclo[C(CH2CH3)CCHCHCH])(C2H5)*": 1}, "formation_energy_eV": {"reaction": "Al(solid) + 9 CH4(g) → Al(C2H5)(EtCp)* + 11 H2(g)", "rev-vdW-DF2": 5.31, "r²SCAN+rVV10": 5.93, "optB88-vdW": 5.36, "RPBE": 8.5, "range": "3.19 eV, 51% of their mean size (0.62 eV without RPBE)", "signs": "agree"}, "in_rev-vdW-DF2": {"bonded": "Al to 2 Al and 2 Co; C to 1 Co (×2); C to 1 Al and 1 Co (×2); C to 1 Al", "bonds_to_the_slab_Å": {"Al1–Co(s)": [2.43, 2.45], "Al1–Al(s)": [2.54, 2.89], "C16–Co(s)": [2.11], "C17–Co(s)": [2.09], "C17–Al(s)": [2.46], "C19–Co(s)": [2.08], "C19–Al(s)": [2.46], "C21–Co(s)": [2.07], "C23–Al(s)": [2.22]}, "own_bonds_Å": {"Al1–C2": 1.98, "C2–C5": 1.54, "C9–C13": 1.52, "C13–C16": 1.52, "C16–C17": 1.45, "C17–C19": 1.5, "C19–C21": 1.45, "Al1–C23": 2.25, "C16–C23": 1.52, "C21–C23": 1.51}, "bader_charge_e": -0.31, "bader_charges_e": {"Al1": 1.81, "C2": -0.66, "C5": 0.03, "C9": 0.02, "C13": 0.04, "C16": -0.15, "C17": -0.27, "C19": -0.26, "C21": -0.19, "C23": -0.7}, "work_function_eV": {"clean": 5.01, "with_it": 4.35}, "d_band_centre_of_the_bonded_atoms_when_clean_eV": -0.72, "largest_move_of_a_slab_atom_Å": 0.17, "wavenumbers_cm-1": "43 51 89 102 108 120 151 165 189 195 225 229 247 265 296 307 349 395 440 519 561 599 608 629 724 746 800 834 843 891 903 928 933 948 953 963 972 1006 1034 1043 1082 1152 1160 1172 1208 1236 1251 1280 1306 1328 1337 1363 1368 1392 1422 1427 1442 1454 2673 2865 2875 2883 2905 2912 2948 2965 2967 2980 3013 3023 3029 3039", "poses_and_their_eV_above_it_on_the_structures_mesh": [["Al to 2 Al and 2 Co; C to 1 Co (×2); C to 1 Al and 1 Co (×2); C to 1 Al", 0.0], ["Al to 2 Al and 2 Co; C to 1 Co (×3); C to 1 Al; C to 1 Al and 1 Co", 0.07]], "structure_Å": "Al1 0.00 0.00 1.76; C2 -0.56 0.57 3.57; H3 -1.08 1.54 3.47; H4 0.34 0.77 4.18; C5 -1.48 -0.45 4.27; H6 -2.39 -0.64 3.69; H7 -1.79 -0.11 5.27; H8 -0.98 -1.43 4.41; C9 5.07 -0.98 2.85; H10 5.49 -0.65 1.86; H11 5.45 -1.99 3.04; H12 5.49 -0.30 3.60; C13 3.55 -0.91 2.86; H14 3.20 -1.11 3.89; H15 3.22 0.13 2.65; C16 2.78 -1.87 1.96; C17 3.18 -3.26 1.82; H18 4.08 -3.64 2.32; C19 1.95 -4.12 1.80; H20 1.96 -5.09 2.30; C21 0.80 -3.24 1.87; H22 -0.11 -3.58 2.37; C23 1.27 -1.83 2.13; H24 1.02 -1.54 3.17; Al(s) -1.32 1.82 -0.05; Al(s) 1.02 -1.47 -0.05; Co(s) 1.01 1.01 -0.20; Co(s) -1.33 -0.64 -0.20; Co(s) 3.35 -2.31 -0.03; Al(s) 3.38 -4.80 -0.09; Co(s) 1.04 -3.94 -0.06"}, "doubts": ["Some of these results are doubtful; see the notes after them."], "notes_on_the_results": {"doubts": ["It had the program's warning on its electronic state: unconfirmed nonmagnetic state.", "It has a ring that lies on the slab, and holds its Al by only one carbon, so it's well on the way to splitting."]}, "run_times": ["a search for a fragment's poses with the learned potential PET-MAD (136 atoms): 1,410 s on 16 vCPUs (AMD EPYC).", "relaxations with a learned potential, and not DFT (136 atoms): 38 s on one shared H100.", "rev-vdW-DF2 relaxation of a slab, 3 runs (112 to 136 atoms): 90 to 283 s each on 16 vCPUs (AMD EPYC, Intel Xeon).", "rev-vdW-DF2 single point on a slab, with a search for lower electronic states, 4 runs (112 to 136 atoms): 39 to 4,387 s each on 16 vCPUs (AMD EPYC, Intel Xeon).", "r²SCAN+rVV10 single point on a slab, with a search for lower electronic states, 2 runs (112 to 136 atoms): 207 to 229 s each on 16 vCPUs (AMD EPYC).", "optB88-vdW single point on a slab, with a search for lower electronic states, 2 runs (112 to 136 atoms): 59 to 156 s each on 16 vCPUs (AMD EPYC, Intel Xeon).", "RPBE single point on a slab, with a search for lower electronic states, 2 runs (112 to 136 atoms): 37 to 42 s each on 16 vCPUs (AMD EPYC, Intel Xeon).", "rev-vdW-DF2 force constants of an adsorbate by finite differences in the DFT code, 4 runs (136 atoms): 962 to 2,707 s each on 16 vCPUs (AMD EPYC, Intel Xeon)."]}